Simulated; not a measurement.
{"formula": "Bi4Ti3O12", "space_group": "Cc", "property": "spontaneous polarisation and its reversal", "method": {"name": "r²SCAN, by the Berry phase along a path from a relaxed non-polar structure, at 0 K", "program": "The DFT code, with our own scripts for that structure, the path, the branch and the barrier", "known_error": "In our tests on 22 ferroelectric phases, the polarisation at 0 K was typically 28% from the one measured at finite temperature and usually too high, by half or more in all five with barriers under 5 meV per atom. At worst it was 6.6 times the measured one in SrBi₂Ta₂O₉ and 3.5 times in Sn₂P₂S₆, or 1.9 and 2.3 times other published values, which we took up only after seeing those misses. No measurement tests the barrier or the field."}, "notes": ["The polarisation is the change from the reference, a non-polar structure halfway to the reversed crystal, on the one branch that the Berry phase follows over 7 points of a path from there to the crystal, which are interpolated and not relaxed. It is the charge that this route carries, and one that moves other atoms, or turns whole molecules, can give another size or the opposite sign.", "The components add as vectors along the cell's oblique axes, and so aren't projections.", "The reference was relaxed with its symmetry held, and is given with its own axes, origin and order of sites.", "The ideal field comes from the path's steepest slope of the energy against the polarisation, with the whole crystal turning over at once. Real crystals switch at far lower fields, by moving the walls between domains, if they don't break down first.", "Of three far references that were found, DFT was given only the one that a learned potential, PET-OMat, chose after relaxing each itself. No value here is the potential's.", "Where a cation has a lone pair, as Pb, Bi and Sn can, r²SCAN can greatly overstate the polar distortion, as it did in PbTiO₃ and Sn₂P₂S₆.", "The values leave out spin–orbit coupling.", "The remaining notes are on the crystal's structure and ground state.", "With spin–orbit coupling a gap in r²SCAN is usually too narrow, so it needn't be nearer the real one than the gap without."], "caution": "Some of these results are doubtful; see the notes after them.", "values": {"spontaneous_polarisation_μC_per_cm2": 64.4, "switching_barrier_upper_bound_meV_per_atom": 16.6, "polar_well_depth_upper_bound_meV_per_atom": 6.3, "ideal_switching_field_upper_bound_MV_per_cm": 12.5, "its_components_along_the_axes_μC_per_cm2": {"a": -9.1, "c": 63.7}, "quanta_between_branches_μC_per_cm2": {"a": 109, "c": 17.9}, "shifts_along_the_polarisation_Å": {"Bi1": 0.41, "Bi2": 0.59, "Bi3": 0.62, "Bi4": 0.1, "Ti1": 0.04, "Ti2": 0.11, "Ti3": 0.15, "O1": 0.35, "O2": 0.32, "O3": -0.04, "O4": -0.58, "O5": 0.15, "O6": -0.33, "O7": -0.11, "O8": -0.1, "O9": 0.01, "O10": 0.06, "O11": 0.12, "O12": 0.14}, "reference_band_gap_eV": 2.48, "reference_energy_above_the_crystal_meV_per_atom": 6.3, "reference_structure": {"space_group": "C2/c", "cell": {"a": 33.231, "b": 5.353, "c": 5.41, "beta": 91.68}, "sites": [["Bi", "8f", 0.0385, 0.245, 0.5199], ["Bi", "8f", 0.1835, 0.251, 0.5454], ["Ti", "4c", 0.25, 0.25, 0], ["Ti", "8f", 0.1207, 0.2504, 0.9894], ["O", "4e", 0, 0.0042, 0.25], ["O", "4e", 0, 0.5036, 0.25], ["O", "8f", 0.0683, 0.2041, 0.9797], ["O", "8f", 0.1258, 0.4471, 0.675], ["O", "8f", 0.1384, 0.0329, 0.2601], ["O", "8f", 0.1914, 0.3258, 0.9669], ["O", "8f", 0.2407, 0.0349, 0.2832]]}}, "measured": ["Measured on Bi4Ti3O12 (Pc): electric polarisation 50 μC/cm² (on a single crystal).", "Measured on Bi4Ti3O12 (ferroelectric monoclinic B1a1, Pc): spontaneous polarisation 50 μC/cm²."], "structure": {"cell": {"a": 33.182, "b": 5.397, "c": 5.457, "beta": 90.08}, "sites": [["Bi", "4a", 0, 0.2411, 0], ["Bi", "4a", 0.0768, 0.2506, 0.4926], ["Bi", "4a", 0.2231, 0.2552, 0.474], ["Bi", "4a", 0.3564, 0.2501, 0.4682], ["Ti", "4a", 0.161, 0.2487, 0.9239], ["Ti", "4a", 0.2917, 0.2468, 0.9266], ["Ti", "4a", 0.4182, 0.2478, 0.921], ["O", "4a", 0.0394, 0.4969, 0.2196], ["O", "4a", 0.0395, 0.0021, 0.7149], ["O", "4a", 0.1088, 0.2155, 0.9177], ["O", "4a", 0.1687, 0.4665, 0.6263], ["O", "4a", 0.1787, 0.0148, 0.1738], ["O", "4a", 0.234, 0.3142, 0.879], ["O", "4a", 0.2844, 0.0405, 0.6053], ["O", "4a", 0.3014, 0.4702, 0.1718], ["O", "4a", 0.3503, 0.1766, 0.8757], ["O", "4a", 0.4014, 0.4706, 0.1771], ["O", "4a", 0.4148, 0.0499, 0.6033], ["O", "4a", 0.471, 0.301, 0.9094]], "relaxed_in": "r²SCAN", "starting_structure": "a calculated one from the Materials Project"}, "ground_state": {"method": "r²SCAN", "program": "dft", "energy_above_hull_meV_per_atom": 0, "magnetic_order": "none"}, "notes_on_the_results": {"notes": ["The shifts of the crystal's sites run from the reference to the crystal, and are measured from the mean of the O atoms. The largest shift in any direction is 0.74 Å, of O.", "The path has a hump, 44% of the way from the crystal to the reference. It may be far smaller or absent on a better path, and another route could be easier. Without the hump, the barrier would be the reference's own height.", "The path has a gap at every point that was calculated.", "Another reference, in space group C2/c, lies 20.2 meV per atom above the crystal. Its unrelaxed path's barrier is 30.6 meV per atom. It gives the same polarisation.", "The search went on to far references, which take a large shear, or a shift of over 1.2 Å for some atom or 0.56 Å as a root mean square, but any that DFT was given couldn't be relaxed, or changed too far as it relaxed.", "The remaining notes are on the crystal's structure and ground state.", "The ground state's band edges weren't searched for again with spin–orbit coupling, so its gap with that may be too wide.", "Without spin–orbit coupling, a wide gap in r²SCAN of an oxide of Bi is typically within about 10% of the measured edge of absorption."]}, "run_times": {"this_property": ["r²SCAN relaxation, 5 runs (38 atoms): from 18 s (25 k-points, 2 steps) to 47 s (25 k-points, 19 steps) on 16 vCPUs (AMD EPYC), summing to 2.5 min.", "r²SCAN single point, 2 runs (38 atoms): 20 s (80 k-points) and 29 s (100 k-points) on 16 vCPUs (AMD EPYC).", "r²SCAN single point with band energies, 4 runs (38 atoms, 25 k-points): from 9 s (bands at 5 k-points) to 24 s (bands at 55 k-points) on 16 vCPUs (AMD EPYC), summing to 71 s.", "r²SCAN single point with Berry-phase polarisation, 13 runs (38 atoms, 5×5×5 k-mesh): 2.3 to 4.3 min each on 16 vCPUs (AMD EPYC), summing to 40 min.", "The learned potential PET-OMat, screening of polarisation-switching paths (38 atoms, 3 paths): 35 s on 4 vCPUs (AMD EPYC).", "Together these used 12 vCPU-hours."]}}